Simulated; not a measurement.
{"formula": "Sr3Cu2Cd2Sb4", "space_group": "P-3m1", "property": "spin–orbit splittings at the band edges", "method": {"name": "r²SCAN with spin–orbit coupling", "program": "dft", "known_error": "In our tests on 11 semiconductors with no atom heavier than tellurium, r²SCAN's split-off energies were typically 5% under the measured ones (in Carrier and Wei, arXiv:cond-mat/0403409), while its gaps are usually too narrow, and its spin splittings have had only one test against measurement (Sakano et al., arXiv:1205.3005)."}, "notes": ["The bands, and so the gap, were made self-consistent with spin–orbit coupling, with no atom moved.", "The crystal has an inversion, which with time reversal keeps every level twofold, so no band's spins are split.", "The remaining notes are on the crystal's structure and ground state.", "With spin–orbit coupling a gap in r²SCAN+rVV10 is usually too narrow, so it needn't be nearer the real one than the gap without."], "caution": "The crystal's structure or ground state is in some doubt; see the notes after the results.", "values": {"r²SCAN_gap_without_the_coupling_eV": 0.4, "r²SCAN_gap_with_the_coupling_eV": 0.24, "valence_top_at": "Γ", "conduction_bottom_at": "L", "valence_spin_splitting_meV": 0, "valence_spin_splitting_coefficient_α_eV_Å": 0, "conduction_spin_splitting_meV": 0, "conduction_spin_splitting_coefficient_α_eV_Å": 0}, "structure": {"cell": {"a": 4.589, "c": 16.632}, "sites": [["Sr", "1a", 0, 0, 0], ["Sr", "2c", 0, 0, 0.2605], ["Cu", "2d", "1/3", "2/3", 0.1317], ["Cd", "2d", "1/3", "2/3", 0.5598], ["Sb", "2d", "1/3", "2/3", 0.3804], ["Sb", "2d", "1/3", "2/3", 0.8698]], "relaxed_in": "r²SCAN+rVV10", "starting_structure": "a calculated one from the Alexandria database"}, "ground_state": {"method": "r²SCAN+rVV10", "program": "dft", "energy_above_hull_meV_per_atom": 12, "magnetic_order": "none"}, "notes_on_the_results": {"notes": ["Without the coupling, neither edge is a threefold level that lies clear of the other bands, so no split-off energy is given.", "The remaining notes are on the crystal's structure and ground state.", "In r²SCAN+rVV10, a gap as narrow as this crystal's is often half the real one, or less."]}, "run_times": {"this_property": ["r²SCAN single point, 2 runs (11 atoms): 13 s (36 k-points) and 24 s (192 k-points) on 4 vCPUs (Intel Xeon).", "r²SCAN single point with band energies (11 atoms, 98 k-points, bands at 69 k-points): 13 s on 16 vCPUs (Intel Xeon).", "r²SCAN single point with band energies (11 atoms, 98 k-points, bands at 19 k-points): 27 s on 4 vCPUs (Intel Xeon).", "r²SCAN+SOC single point with band energies (11 atoms, 72 k-points, with a search for the band edges over many further k-points): 32 s on 16 vCPUs (Intel Xeon).", "Together these used 16 vCPU-minutes."]}}